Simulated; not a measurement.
{"formula": "GeSb2Te4", "space_group": "R3m", "property": "electronic permittivity and Born charges", "method": {"name": "HSE06 perturbation theory, with the ions held, on the structure from r²SCAN+rVV10", "program": "dft", "known_error": "In our tests of HSE06 on 19 crystals without moments, the electronic permittivity was typically 2% from the measured one, and at worst 35% too low."}, "notes": ["The structure's stability wasn't tested in HSE06.", "The remaining notes are on the crystal's structure and ground state.", "Without spin–orbit coupling, a narrow gap in r²SCAN+rVV10 of a compound of Sb, Te, Hg or Tl can be too wide as well as too narrow.", "With spin–orbit coupling a gap in r²SCAN+rVV10 is usually too narrow, so it needn't be nearer the real one than the gap without."], "caution": "Some of these results are doubtful; see the notes after them.", "values": {"electronic_permittivity": null, "refractive_index": null, "principal_refractive_indices": null, "birefringence": null, "reflectance_below_the_gap": null, "electronic_polarisability_Å3_per_formula_unit": null, "electronic_permittivity_tensor": null, "born_charges_e": null}, "structure": {"cell": {"a": 4.223, "c": 42.779}, "sites": [["Ge", "3a", 0, 0, 0], ["Sb", "3a", 0, 0, 0.2422], ["Sb", "3a", 0, 0, 0.4816], ["Te", "3a", 0, 0, 0.1081], ["Te", "3a", 0, 0, 0.3663], ["Te", "3a", 0, 0, 0.6164], ["Te", "3a", 0, 0, 0.8624]], "relaxed_in": "r²SCAN+rVV10", "starting_structure": "a calculated one from the Materials Project"}, "ground_state": {"method": "r²SCAN+rVV10", "program": "dft", "energy_above_hull_meV_per_atom": 17, "magnetic_order": "none"}, "notes_on_the_results": {"notes": ["The numbers that follow are only as calculated, and are too unsure to count as results. The response to a field didn't converge with the k-points of our usual mesh, and no finer one was run.", "Electronic permittivity ε∞, with the ions held: 35.30 in the plane of a and b and 17.52 along c, with a mean of 29.37. Well below the gap and above the vibrations, the mean gives a refractive index of 5.420, and the birefringence is 1.756, with the lower index for a field along c.", "Born charges in e, as means over directions, with their range over an element's sites: Ge +2.56, Sb +6.58 to +7.62, Te −6.03 to −3.32.", "Where the gap without exact exchange is narrow or closed, as it is here, HSE06's electronic permittivity can be far off.", "Spin–orbit coupling closes the gap in r²SCAN+rVV10, so these values, which leave it out, may be far off.", "The remaining notes are on the crystal's structure and ground state.", "The crystal's relaxation moved far from the starting structure.", "Another structure of this formula, one from Alexandria in space group R-3m, lies 9 meV per atom below the crystal."]}, "run_times": {"this_property": ["HSE06 single point (7 atoms, 49 k-points): 19 s on 16 vCPUs (AMD EPYC).", "HSE06 DFPT permittivity and Born charges with their ground state (7 atoms, 49 k-points): 13 min on 32 vCPUs (AMD EPYC).", "Together these used 6.9 vCPU-hours."]}}